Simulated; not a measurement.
{"formula": "Ba4SrSn5O15", "space_group": "R-3m", "property": "Bader charges", "method": {"name": "r²SCAN, with Bader's analysis of the density", "program": "our DFT code", "known_error": "In our tests on over 100 crystals, our DFT code's and VASP's mean charges of an element differed by 0.01 e in the median, and by about 0.3 e at most, in perchlorates, where our DFT code's match a calculation with all the electrons."}, "notes": ["A Bader charge is not an oxidation state: in a salt it's usually smaller, and in an alloy it also counts how the atoms share the space.", "Our own script averages the atoms' charges, and gives any maximum of the density on a bond between two like atoms of a non-metal or metalloid to those atoms.", "The values leave out spin–orbit coupling.", "The remaining notes are on the crystal's structure and ground state.", "The gap of an oxide of Zn, Cd, In or tetravalent Sn in r²SCAN is often half the real one."], "values": {"mean_charges_e": {"Ba": 1.58, "Sr": 1.65, "Sn": 2.6, "O": -1.4}, "mean_basin_volumes_Å3": {"Ba": 21.5, "Sr": 17.0, "Sn": 9.4, "O": 13.2}}, "structure": {"cell": {"a": 5.824, "c": 35.637}, "sites": [["Ba", "6c", 0, 0, 0.2], ["Ba", "6c", 0, 0, 0.3994], ["Sr", "3a", 0, 0, 0], ["Sn", "3b", 0, 0, 0.5], ["Sn", "6c", 0, 0, 0.0995], ["Sn", "6c", 0, 0, 0.3003], ["O", "9e", 0.5, 0, 0], ["O", "18h", 0.1648, 0.8352, 0.9344], ["O", "18h", 0.1665, 0.8335, 0.1332]], "relaxed_in": "r²SCAN", "starting_structure": "a calculated one from the Materials Project"}, "ground_state": {"method": "r²SCAN", "program": "our DFT code", "energy_above_hull_meV_per_atom": 8, "magnetic_order": "none"}, "run_times": {"this_property": ["Our DFT code, r²SCAN single point with Bader charges (25 atoms, 196 k-points): 12 s on 16 vCPUs (AMD EPYC)."]}}